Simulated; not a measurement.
{"property": "core-level binding energies and their shifts (XPS)", "surface": "amorphous SiO₂ with 4.1 OH per nm²", "species": "benzotriazole (benzotriazole), adsorbed whole. No atom of it is within bonding distance of the surface. It accepts 2 hydrogen bonds.", "structure_from": "r²SCAN+rVV10 in our DFT code relaxed it, after a search with a learned potential. It's the lowest structure found in which the adsorbate stays whole, and its reactions, which may lead lower, weren't searched for. In that functional it lies at -1.44 eV from the clean slab and the free adsorbate.", "series": ["Core levels after adsorption of aromatic rings on amorphous SiO₂ with 4.1 OH per nm², changing the ring", "Core levels after adsorption of benzotriazole on hydroxylated amorphous oxides, changing the oxide", "Core levels after adsorption of benzotriazole on hydroxylated SiO₂, changing its form and face", "Core levels after adsorption of benzotriazole on the metals, nitrides and oxides that meet in selective deposition, changing the surface", "Core levels after adsorption of benzotriazole on amorphous SiO₂, changing how the surface is ended"], "slab": "The slab was cut from a glass that the learned potential PET-MAD-S 1.6 quenched from the melt, and that r²SCAN+rVV10 relaxed to zero stress. Its lower part is held, and the cut bonds there are capped with H or OH. That potential chose which silanols to condense, and annealed the top, and r²SCAN+rVV10 then chose among several forms. Here its cell has 60 O, 29 Si, 17 H, 6 C and 3 N in all, on 1.45 nm², which makes 0.69 of the added species per nm². This is one patch of 1.5 nm² of one glass, whose sites differ from each other and from other patches'. It has strained small rings, and hollows about 5 Å deep. The clean face is metastable, as a rearranged form of a slab of 101 atoms lies about 1.6 eV lower in r²SCAN+rVV10.", "definition": "A binding energy is the energy that takes one electron out of that atom's core shell, with the other electrons relaxed and the nuclei held, as in the main line of an X-ray photoelectron spectrum (XPS). It counts from the clean face's vacuum level, with the substrate's own lines held where they are on the clean face, as spectra are aligned in practice. A measured spectrum counts from the sample's Fermi level, and so lies several eV lower, so it's the distances between the lines here, the substrate's included, that compare with one. A shift is this line less the other, so that a positive one is a higher binding energy. Its initial-state part is the change in the depth of the shell's Kohn–Sham level without a hole, and its final-state part is the rest, which is negative where the hole is better screened. Satellites, multiplets and vibrations are left out.", "method": "Plane-wave PAW DFT in VASP 6.6.1, in r²SCAN, HSE06 and PBEsol, all on that one structure, with a cutoff of 450 eV, real-space projectors, Gaussian smearing of 0.05 eV, the Γ point, and the Coulomb kernel cut off across the vacuum. The PAW files are O, Si_GW, H, C and N_GW. Each energy is the difference of two self-consistent total energies, with and without the hole (ΔSCF). The hole is spherical and has no spin, and the rest of the core is frozen. The runs have no spin. The electron leaves the slab. Our own classical correction turns the thin slab, with a hole in every cell, into a thick solid with one hole. It treats the hole as a charge in a layered dielectric (after Komsa and Pasquarello, Phys. Rev. Lett. 110, 095505, 2013), whose permittivity is the slab's own answer to a field in r²SCAN. With a hole the bands' fillings are held, with few or no empty bands, so VASP's warnings of too few bands and of their order are expected. The energy is minimised until a step gains under 3 meV, or for at most 16 steps (twice, if those still gain over 30), in PBEsol from the ground state's orbitals, and then in each other functional from the last one's. That aims at the state which grows out of the ground state, though where the hole pulls an empty level down, electrons can drift into it. Charges are Bader's, from critic2, and count the hole's own. They're only a rough guide to a shift, since a hole makes its atom's basin swell, and the border between two atoms of one element moves easily. So a species' gain of Bader electrons overstates what the hole draws from the slab, most of all where its atom is bonded to the surface. A bond here is a distance within about 0.4 Å of the sum of two covalent radii.", "scale": "The calculation gives only differences, so each functional is made to match one measured line of each element, which no shift depends on: N 1s at 405.52 eV in NH3 gas (as given by Jana and Herbert, 2023); C 1s at 290.84 eV in CH4 gas (as given by Wang and Chong, 2025); O 1s at 539.9 eV in H2O gas (as given by Ozaki et al., 2016); Si 2p3/2 at 107.1 eV in SiH4 gas (our estimate from the 107.3 eV that Ozaki et al., 2016 give for Si 2p, which we take for the doublet's centre).", "known_errors": "Our lab check was on OH, water and small molecules on oxides, half of them on TiO₂. r²SCAN missed 14 measured shifts between two lines of one element in one sample by 0.30 eV on average, or 11% of their mean size (HSE06 by 0.31 eV and PBEsol by 0.29 eV), and by 1.1 at most, and had the right sign in 14 of the 14 of 0.2 eV or more. It missed 4 distances between lines of unlike elements by 0.34 eV on average, or 0.16% (HSE06 by 0.26 eV and PBEsol by 0.53 eV), and by 0.5 at most. That met our own marks. It had no case like this one, with such a species on this sort of substrate, so these values' errors may be larger. On the molecules by which we chose the PAW files, r²SCAN's shifts differed on average from those of all-electron PySCF, whose whole core relaxes, by 0.04 eV for N (1%; 8 molecules; 0.02 eV in the final-state part alone), 0.05 eV for C (1%; 10 molecules; 0.03 eV in the final-state part alone), 0.03 eV for O (2%; 8 molecules; 0.05 eV in the final-state part alone) and 0.18 eV for Si (7%; 6 molecules; 0.11 eV in the final-state part alone). In tests on a few insulators and semiconductors, a line moved by 0.03 eV on average and 0.16 at most with the holes twice as far apart, at the same coverage (21 holes, in PBEsol); by 0.03 eV on average and 0.10 at most with a thicker slab (9 holes, in PBEsol); by 0.01 eV on average and 0.08 at most with a finer k-mesh (15 holes, in PBEsol); by 0.03 eV on average and 0.13 at most with a cutoff of 600 eV and exact projectors (9 holes, in r²SCAN). Between our thin slabs of one compound, the distance of the substrate's own lines from each other varies by up to about 0.4 eV (0.7 in SrTiO₃). No shift of a surface species from a free molecule was checked against measurements, and such a one also has the error of the face's vacuum level. The lines are for this coverage, and include the field of the species in the other cells. In three PBEsol tests outside metals, a quarter of the coverage moved a line by 0.14 to 0.37 eV, or 14 to 27% of the species' change to the vacuum level. A line also depends on its structure: bonds 0.02 Å shorter moved one molecule's Hf 4f by 0.22 eV.", "substrate": {"about": "Its own lines are of a hole on one atom near the clean slab's middle, which is only 5 Å under its outermost atoms, moved by their initial-state shifts to the mean of that element's atoms there.", "binding_energy_eV": {"Si 2p3/2": {"r²SCAN": 108.86, "HSE06": 108.91, "PBEsol": 108.59}, "O 1s": {"r²SCAN": 538.2, "HSE06": 538.17, "PBEsol": 538.16}}, "standard_deviation_of_those_atoms'_levels_in_r²SCAN_eV": {"Si": 0.18, "O": 0.16}, "electronic_permittivity_in_the_slab's_middle_in_r²SCAN": 2.3, "change_of_the_vacuum_level_from_the_clean_face's_in_r²SCAN_eV": 0.33}, "lines": [{"line": "N 1s", "atom": "N1", "which_is": "N in benzotriazole (which has no bond to the surface), bonded to H, N and C", "atoms_like_it_with_itself": 1, "bond_lengths_ang": {"H": [1.01], "N": [1.34], "C": [1.36]}, "height_over_the_clean_face's_outermost_heavy_atom_ang": -0.8, "binding_energy_eV": {"r²SCAN": 407.0, "HSE06": 407.06, "PBEsol": 406.99}, "shifts": [{"from": "free benzotriazole's N bonded to H, C and N", "eV": {"r²SCAN": 0.08, "HSE06": 0.09, "PBEsol": 0.01}, "initial-state_part_in_r²SCAN_eV": 0.89, "final-state_part_in_r²SCAN_eV": -0.81}], "in_r²SCAN": {"bader_charge_without_and_with_the_hole_e": [-0.87, -0.97], "species'_gain_of_bader_electrons_with_the_hole": 0.1, "correction_for_the_hole's_images_already_included_eV": 2.25}}, {"line": "C 1s", "atom": "C2", "which_is": "C in benzotriazole (which has no bond to the surface), bonded to N and 2 C", "atoms_like_it_with_itself": 1, "bond_lengths_ang": {"N": [1.37], "C": [1.4, 1.41]}, "height_over_the_clean_face's_outermost_heavy_atom_ang": -0.2, "binding_energy_eV": {"r²SCAN": 291.14, "HSE06": 291.2, "PBEsol": 291.19}, "shifts": [{"from": "free benzotriazole's C bonded to N and 2 C (the one at 291.17 eV in r²SCAN, 1.38, 1.40 and 1.41 Å from its heavy neighbours)", "eV": {"r²SCAN": -0.03, "HSE06": -0.04, "PBEsol": -0.09}, "initial-state_part_in_r²SCAN_eV": 0.72, "final-state_part_in_r²SCAN_eV": -0.75}], "in_r²SCAN": {"bader_charge_without_and_with_the_hole_e": [0.34, -0.83], "species'_gain_of_bader_electrons_with_the_hole": 0.1, "correction_for_the_hole's_images_already_included_eV": 2.27}}, {"line": "C 1s", "atom": "C3", "which_is": "C in benzotriazole (which has no bond to the surface), bonded to N and 2 C", "atoms_like_it_with_itself": 1, "bond_lengths_ang": {"N": [1.36], "C": [1.39, 1.41]}, "height_over_the_clean_face's_outermost_heavy_atom_ang": -0.9, "binding_energy_eV": {"r²SCAN": 291.55, "HSE06": 291.62, "PBEsol": 291.58}, "shifts": [{"from": "free benzotriazole's C bonded to N and 2 C (the one at 291.79 eV in r²SCAN, 1.36, 1.39 and 1.41 Å from its heavy neighbours)", "eV": {"r²SCAN": -0.24, "HSE06": -0.25, "PBEsol": -0.29}, "initial-state_part_in_r²SCAN_eV": 0.52, "final-state_part_in_r²SCAN_eV": -0.76}], "in_r²SCAN": {"bader_charge_without_and_with_the_hole_e": [0.41, -0.79], "species'_gain_of_bader_electrons_with_the_hole": 0.1, "correction_for_the_hole's_images_already_included_eV": 2.25}}, {"line": "N 1s", "atom": "N4", "which_is": "N in benzotriazole (which has no bond to the surface), bonded to 2 N", "atoms_like_it_with_itself": 1, "bond_lengths_ang": {"N": [1.3, 1.34]}, "hydrogen_bonds": ["accepted from O, 1.80 Å from the H"], "height_over_the_clean_face's_outermost_heavy_atom_ang": -0.2, "binding_energy_eV": {"r²SCAN": 406.36, "HSE06": 406.49, "PBEsol": 406.39}, "shifts": [{"from": "free benzotriazole's N bonded to 2 N", "eV": {"r²SCAN": 0.21, "HSE06": 0.19, "PBEsol": 0.17}, "initial-state_part_in_r²SCAN_eV": 1.09, "final-state_part_in_r²SCAN_eV": -0.88}], "in_r²SCAN": {"bader_charge_without_and_with_the_hole_e": [-0.1, -0.38], "species'_gain_of_bader_electrons_with_the_hole": 0.12, "correction_for_the_hole's_images_already_included_eV": 2.27}}, {"line": "N 1s", "atom": "N5", "which_is": "N in benzotriazole (which has no bond to the surface), bonded to N and C", "atoms_like_it_with_itself": 1, "bond_lengths_ang": {"N": [1.3], "C": [1.37]}, "hydrogen_bonds": ["accepted from O, 1.69 Å from the H"], "height_over_the_clean_face's_outermost_heavy_atom_ang": 0.2, "binding_energy_eV": {"r²SCAN": 405.48, "HSE06": 405.59, "PBEsol": 405.53}, "shifts": [{"from": "free benzotriazole's N bonded to N and C", "eV": {"r²SCAN": 0.3, "HSE06": 0.28, "PBEsol": 0.27}, "initial-state_part_in_r²SCAN_eV": 1.17, "final-state_part_in_r²SCAN_eV": -0.87}], "in_r²SCAN": {"bader_charge_without_and_with_the_hole_e": [-0.65, -0.75], "species'_gain_of_bader_electrons_with_the_hole": 0.12, "correction_for_the_hole's_images_already_included_eV": 2.28}}, {"line": "C 1s", "atom": "C6", "which_is": "C in benzotriazole (which has no bond to the surface), bonded to H and 2 C", "atoms_like_it_with_itself": 4, "bond_lengths_ang": {"H": [1.08], "C": [1.38, 1.41]}, "height_over_the_clean_face's_outermost_heavy_atom_ang": -1.4, "binding_energy_eV": {"r²SCAN": 290.05, "HSE06": 290.09, "PBEsol": 290.06}, "shifts": [{"from": "free benzotriazole's C bonded to H and 2 C (the mean of 4 such atoms, at 290.61 eV in r²SCAN, which lie from 290.48 to 290.77)", "eV": {"r²SCAN": -0.56, "HSE06": -0.57, "PBEsol": -0.63}, "initial-state_part_in_r²SCAN_eV": 0.24, "final-state_part_in_r²SCAN_eV": -0.8}], "in_r²SCAN": {"bader_charge_without_and_with_the_hole_e": [-0.02, -1.21], "species'_gain_of_bader_electrons_with_the_hole": 0.08, "range_of_the_like_atoms'_initial-state_shifts_from_this_one_eV": [-0.15, 0.13], "correction_for_the_hole's_images_already_included_eV": 2.23}}], "agreement_of_the_functionals": {"shifts_whose_sign_they_agree_on": 4, "shifts_whose_sign_they_disagree_on": 0, "other_shifts_within_0.1_eV_of_zero_in_one_or_more": 2, "their_mean_span": "0.06 eV, or 23% of the shifts' mean size"}, "structure": {"about": "In Å, with z along the outward normal. The atoms with lines are numbered, and the rest of the species and the slab's nearest atoms follow.", "cell_ang": [[12.048, 0.0, 0.0], [-0.184, 12.041, 0.0], [0.0, 0.0, 21.0]], "atoms": ["N1 0.00 0.00 0.00", "C2 0.28 2.06 0.62", "C3 0.89 1.02 -0.09", "N4 -1.09 0.38 0.67", "N5 -0.95 1.61 1.05", "C6 2.71 2.41 -0.61", "C 2.12 3.45 0.15", "C 2.12 1.17 -0.74", "C 0.90 3.30 0.77", "H 2.66 4.39 0.23", "H 3.65 2.59 -1.11", "H 2.57 0.38 -1.31", "H 0.06 -0.94 -0.36", "H 0.44 4.10 1.34", "H -2.36 2.54 0.90", "H -2.42 -0.83 0.63", "O -7.07 5.12 -0.02", "O -7.04 0.40 -1.85", "O 0.77 -2.73 -2.07", "O -6.28 3.70 -2.18", "O -7.96 -1.59 -0.41", "O -3.15 3.06 0.58", "O -2.90 -1.65 0.38", "H -6.61 1.38 0.70", "O -0.21 -0.44 -3.14", "H -7.11 6.06 -0.24", "O -5.84 2.82 0.28", "Si -5.94 4.16 -0.63", "Si -6.77 -0.49 -0.48", "O -1.98 5.43 0.07", "Si -0.17 -2.07 -3.23", "O -0.19 4.86 -1.68", "O -0.47 2.22 -2.71", "O -6.83 0.43 0.81", "Si -0.99 6.12 -1.00", "Si -6.58 0.07 -3.36", "O -1.65 -2.61 -3.00", "O -7.82 5.63 -2.87"]}, "run_times": ["the ground state of a slab in VASP, in PBEsol and then r²SCAN and then HSE06, with its answer to a field (115 atoms): 711 s on 16 vCPUs (AMD EPYC).", "a core hole of a slab in VASP, in PBEsol and then r²SCAN and then HSE06, 6 runs (115 atoms): 523 to 748 s each on 16 vCPUs (AMD EPYC, Intel Xeon)."]}